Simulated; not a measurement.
{"formula": "Sn5PSe4", "space_group": "I4/mmm", "property": "relaxed structure and formation energy", "method": {"name": "r²SCAN+rVV10", "program": "dft"}, "notes": ["A learned potential took the relaxation's first steps, and DFT finished it. No distortion of lower symmetry was looked for, except any that an order of spins or orbitals brings, so the crystal may be unstable against one.", "The values with spin–orbit coupling rest on a further run, with no atom moved. All the others leave it out.", "The hull is built from a list of measured and predicted phases of these elements, in the same method. Most of those were relaxed by a learned potential and then loosely by DFT, which in a few left the potential's cell as it was.", "The states at the Fermi level are averaged over about 0.1 eV.", "A label such as Sn1 counts that element's sites, in the structure's order.", "Our list of phases has no other structure of this formula, so none was compared."], "values": {"formation_energy_eV_per_atom": -0.328, "energy_above_hull_meV_per_atom": 68, "cohesive_energy_eV_per_atom": 3.5, "band_gap_eV": 0.0, "states_at_fermi_level_per_eV_per_atom": 0.27, "unenhanced_sommerfeld_coefficient_mJ_per_K2_per_mol_of_atoms": 0.63, "density_g_per_cm3": 6.09, "volume_Å3_per_atom": 25.64, "magnetic_order": "none", "formation_energy_with_spin_orbit_eV_per_atom": -0.319, "band_gap_with_spin_orbit_eV": 0.0, "states_at_fermi_level_with_spin_orbit_per_eV_per_atom": 0.27, "dimensions_of_bonding": 3, "is_polar": false, "nearest_neighbours_Å": {"Sn–P": 2.75, "Sn–Se": 2.92}, "neighbours": {"Sn1": "2 Se at 2.93 Å and 4 P at 2.94 Å [SnSe₂P₄ octahedron]", "Sn2": "6 Se (1 at 2.92, 4 at 2.94 and 1 at 3.05 Å) [SnSe₆ octahedron]", "Sn3": "1 P at 2.75 Å and 5 Se (4 at 2.94 and 1 at 3.21 Å) [SnPSe₅ octahedron, angles 86 to 94°]", "P": "6 Sn (2 at 2.75 and 4 at 2.94 Å)", "Se1": "6 Sn (1 at 2.93, 4 at 2.94 and 1 at 3.05 Å)", "Se2": "6 Sn (1 at 2.92, 4 at 2.94 and 1 at 3.21 Å)"}, "lowest_mixture_of_other_formulas": [{"formula": "SnSe", "space_group": "Pnma", "share_of_atoms": 0.8, "formation_energy_eV_per_atom": -0.478, "structure_is_from": "the Materials Project"}, {"formula": "SnP", "space_group": "P-3", "share_of_atoms": 0.2, "formation_energy_eV_per_atom": -0.064, "structure_is_from": "our own calculations"}], "energy_above_that_mixture_meV_per_atom": 68}, "structure": {"cell": {"a": 4.153, "c": 29.733}, "sites": [["Sn", "2a", 0, 0, 0], ["Sn", "4e", 0, 0, 0.2012], ["Sn", "4e", 0, 0, 0.4076], ["P", "2b", 0, 0, 0.5], ["Se", "4e", 0, 0, 0.0985], ["Se", "4e", 0, 0, 0.2994]], "relaxed_in": "r²SCAN+rVV10", "before_relaxation": {"source": "a calculated one from the Alexandria database", "space_group": "I4/mmm", "cell": {"a": 4.192, "c": 30.18}, "sites": [["Sn", "2a", 0, 0, 0], ["Sn", "4e", 0, 0, 0.2012], ["Sn", "4e", 0, 0, 0.4085], ["P", "2b", 0, 0, 0.5], ["Se", "4e", 0, 0, 0.0992], ["Se", "4e", 0, 0, 0.2993]]}}, "notes_on_the_results": {"notes": ["Through its 4 P and 2 Se, Sn1 shares edges with 12 Sn, and corners with 6 Sn (Sn–P/Se–Sn 180°). Through its 6 Se, Sn2 shares edges with 12 Sn, and corners with 6 Sn (Sn–Se–Sn 179 to 180°). Through its 1 P and 5 Se, Sn3 shares edges with 12 Sn, and corners with 6 Sn (Sn–P/Se–Sn 173 to 180°).", "The formation energy is relative to grey Sn, black P (measured enthalpies usually start from red P or else from white P, which lies higher) and trigonal Se.", "No lower state came from starting with parallel or opposed spins."], "on_the_method": {"known_error": "On compounds with a large volume per atom in our tests, it missed measured formation enthalpies by 0.06 eV per atom and volumes by 1.7% on average. Its competing phases and elements may have used any of our builds. Put on one zero, their energies agreed within 0.13 meV per atom in nine of ten, but about one magnetic run in fifty ended in another state."}}, "run_times": {"relaxation_and_ground_state": ["The learned potential PET-MAD, first guess at the structure, which DFT may not use (10 atoms): 11 s on 4 vCPUs (AMD EPYC).", "r²SCAN+rVV10 single point, 5 runs (10 atoms): from 12 s (144 k-points, light settings) to 17 s (144 k-points, spin-polarised, light settings) on 4 vCPUs (AMD EPYC), summing to 74 s.", "r²SCAN+rVV10 single point, 3 runs (20 atoms, spin-polarised, light settings): from 11 s (72 k-points) to 18 s (100 k-points) on 16 vCPUs (AMD EPYC), summing to 44 s.", "r²SCAN+rVV10 relaxation, 2 runs (10 atoms): 13 s (243 k-points, 6 steps) and 14 s (400 k-points, 4 steps) on 16 vCPUs (AMD EPYC).", "r²SCAN+rVV10 single point with band energies (10 atoms, 200 k-points, bands at 106 k-points): 12 s on 16 vCPUs (AMD EPYC).", "r²SCAN+rVV10 single point with density of states (10 atoms, 81 k-points, 648-point k-mesh for the density of states): 11 s on 16 vCPUs (AMD EPYC).", "r²SCAN+rVV10+SOC single point with density of states (10 atoms, 81 k-points, 648-point k-mesh for the density of states): 18 s on 16 vCPUs (AMD EPYC).", "Together these used 36 vCPU-minutes."]}}